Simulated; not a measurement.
{"formula": "BaSrSiO4", "space_group": "P2_12_12_1", "property": "band gap", "method": {"name": "HSE06, without phonons or spin–orbit coupling, but for the values that name the coupling", "program": "dft"}, "values": {"band_gap_eV": 6.63, "gap_type": "direct", "valence_top_at": "Γ", "conduction_bottom_at": "Γ", "least_direct_gap_eV": 6.63, "band_gap_with_spin_orbit_eV": 6.63}, "structure": {"cell": {"a": 5.754, "b": 7.335, "c": 9.818}, "sites": [["Ba", "4a", 0.0119, 0.0877, 0.4147], ["Sr", "4a", 0.0152, 0.2508, 0.8031], ["Si", "4a", 0.0152, 0.5261, 0.419], ["O", "4a", 0.0072, 0.4335, 0.5717], ["O", "4a", 0.0622, 0.7434, 0.4304], ["O", "4a", 0.228, 0.9759, 0.1593], ["O", "4a", 0.2345, 0.4371, 0.3357]], "relaxed_in": "r²SCAN", "starting_structure": "a guess, made by putting other elements into another crystal's structure, and relaxing or resizing it with learned potentials"}, "ground_state": {"method": "r²SCAN", "program": "dft", "energy_above_hull_meV_per_atom": 0, "band_gap_eV": 5.72, "magnetic_order": "none"}, "notes_on_the_results": {"notes": ["Spin–orbit coupling doesn't change the gap in r²SCAN on this structure, and so is taken not to change HSE06's."], "on_the_method": {"known_error": "In our tests on 19 crystals other than halides to which it gave over 6 eV, HSE06 missed the measured gap, mostly an edge of absorption, by 0.65 eV on average, and was usually too narrow."}}, "run_times": {"this_property": ["HSE06 single point with band energies (28 atoms, 18 k-points, bands at 6 k-points): 30 s on 16 vCPUs (AMD EPYC).", "r²SCAN+SOC single point with band energies (28 atoms, 24 k-points, with a search for the band edges over many further k-points): 2.5 min on 16 vCPUs (AMD EPYC).", "Together these used 47 vCPU-minutes.", "Of these, the runs added for a study of the band edges with spin–orbit coupling (methods run: r²SCAN+SOC) used 39 vCPU-minutes.", "A calculation may also rest on runs that weren't added for it."]}}